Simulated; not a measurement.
{"formula": "Zr4Pd2O", "space_group": "Fd-3m", "property": "magnetic moments under pressure", "method": {"name": "r²SCAN, from cells of slightly less and more volume with the shape and atoms relaxed, at 0 K", "program": "dft", "known_error": "In our tests of r²SCAN on three strongly magnetic metals, the net moment's fall with pressure was within 12% of the measured one in two of them, but three times too small in YFe₂, and in 29 crystals whose d ln m/d ln V was 1 or more, another meta-GGA found no magnetic order in half, and typically differed by a factor of two in the rest."}, "caution": "Some of these results are doubtful; see the notes after them.", "values": {"log_moment_slope_with_log_volume": 5.17, "hydrostatic_bulk_modulus_GPa": 156}, "structure": {"origin_choice": 2, "cell": {"a": 12.502}, "sites": [["Zr", "16c", 0, 0, 0], ["Zr", "48f", 0.4435, 0.125, 0.125], ["Pd", "32e", 0.2156, 0.2156, 0.2156], ["O", "16d", 0.5, 0.5, 0.5]], "relaxed_in": "r²SCAN", "starting_structure": "a measured one from the Crystallography Open Database"}, "ground_state": {"method": "r²SCAN", "program": "dft", "energy_above_hull_meV_per_atom": 3, "magnetic_order": "ferromagnetic", "kind_of_order_is_decided_in_this_method": false}, "notes_on_the_results": {"notes": ["With 2% less and more volume (steps of 0.02 in ln V), and the shape and atoms relaxed, in the same magnetic order, the pressure changes by +3.25 and −2.98 GPa, which is a bulk modulus of 156 GPa.", "The integral of the spin density's size, which is 0.14 μB per atom, changes by −11.13% when squeezed and by +9.54% when stretched, so d ln m/d ln V is 5.17. The net moment changes by −0.088 and +0.072 μB per formula unit.", "Its elastic constants didn't settle whether the structure is mechanically stable, and these results are for it with its symmetry kept.", "The remaining notes are on the crystal's structure and ground state.", "The magnetic order is undecided, since the lowest states are too close to rank with confidence. DFT often gives a metal weak moments that the real one lacks, so this one's may not be real."]}, "run_times": {"this_property": ["r²SCAN relaxation in a fixed cell, 3 runs (28 atoms, 6×6×6 k-mesh, spin-polarised): from 48 s (3 steps) to 70 s (4 steps) on 16 vCPUs (AMD EPYC), summing to 2.8 min."]}}